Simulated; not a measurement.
{"formula": "LaRh2SnSb", "space_group": "P4/nmm", "property": "Bader charges", "method": {"name": "r²SCAN, with Bader's analysis of the density", "program": "our DFT code", "known_error": "In our tests on over 100 crystals, our DFT code's and VASP's mean charges of an element differed by 0.01 e in the median, and by about 0.3 e at most, in perchlorates, where our DFT code's match a calculation with all the electrons."}, "notes": ["Sites are numbered by element in the order of the structure's list, and are given only where an element's atoms differ by 0.05 e or more.", "A Bader charge is not an oxidation state: in a salt it's usually smaller, and in an alloy it also counts how the atoms share the space.", "Our own script averages the atoms' charges, and gives any maximum of the density on a bond between two like atoms of a non-metal or metalloid to those atoms.", "Electrons between the atoms, as in an electride, count as an atom's unless the density has a maximum there.", "The values leave out spin–orbit coupling.", "The remaining notes are on the crystal's structure and ground state.", "The magnetic orders were compared without spin–orbit coupling, which is strong on Rh, and can change which is lowest."], "caution": "The crystal's structure or ground state is in some doubt; see the notes after the results.", "structure": {"origin_choice": 2, "cell": {"a": 4.477, "c": 10.82}, "sites": [["La", "2c", 0.25, 0.25, 0.2501], ["Rh", "2a", 0.75, 0.25, 0], ["Rh", "2c", 0.25, 0.25, 0.6328], ["Sn", "2b", 0.75, 0.25, 0.5], ["Sb", "2c", 0.25, 0.25, 0.8699]], "relaxed_in": "r²SCAN", "starting_structure": "a calculated one from the Open Quantum Materials Database"}, "values": {"mean_charges_e": {"La": 1.6, "Rh": -0.9, "Sn": 0.22, "Sb": -0.01}, "charges_of_unlike_sites_e": {"Rh1": -0.64, "Rh2": -1.16}, "mean_basin_volumes_Å3": {"La": 22.3, "Rh": 21.5, "Sn": 20.6, "Sb": 22.5}}, "ground_state": {"method": "r²SCAN", "program": "our DFT code", "energy_above_hull_meV_per_atom": 0, "magnetic_order": "antiferromagnetic", "kind_of_order_is_decided_in_this_method": false}, "notes_on_the_results": {"notes": ["The remaining notes are on the crystal's structure and ground state.", "The magnetic order is undecided, since the lowest states are too close to rank with confidence. DFT often gives a metal weak moments that the real one lacks, so this one's may not be real."]}, "run_times": {"this_property": ["Our DFT code, r²SCAN single point with Bader charges (20 atoms, 256 k-points, spin-polarised): 49 s on 16 vCPUs (AMD EPYC)."]}}